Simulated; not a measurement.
{"material": "Pm-3m TiIr₃(111) on P4/mmm CoPt(101)", "family": "joints between two conductors", "design": {"substrate": "CoPt", "film": "TiIr3", "fit": 1}, "method": "One abrupt interface between two stoichiometric slabs in vacuum, at 0 K, with the film strained to the substrate. Indices are on the axes of each space group's standard setting. Each crystal was relaxed beforehand in r²SCAN+rVV10 in VASP. The learned potential PET-MAD ranked its faces and endings, and with D3 chose the arrangement, and but for magnetic metals and some other magnets set the film's thinning and inner displacements and each slab's far face, which DFT holds as they are. r²SCAN+rVV10 in our DFT code (PAW, 480 eV, dipole correction) relaxed up to 6 Å on each side of the interface, and the same atoms of each slab alone, for up to three pairs of endings. The values are those of the pair with the highest work of separation less the cost of its two cuts, which is the potential's less what the bare slabs gain in DFT.", "check_against_measurements": {"summary": "The works were compared with published values for 30 pairs. The 6 pairs of solid elements, whose values rest on estimated surface energies, were 0.27 J/m² off (root mean square), but the 24 of a metal on a carbide, nitride or boride, mostly measured as liquid drops and then raised by 28% (the median by which the solid metals' calculated surface energies exceed their liquids' measured surface tensions), were 1.3 J/m² too high on average, and their differences hardly beat predicting none (1.15 against 1.26 J/m²). The work functions of 41 faces, nearly all of elements, were 0.31 eV off, and 0.11 eV too low on average. Works between other compounds, and the distance, are unchecked. About a fifth of the library was added after this comparison: most of its magnets, ordered alloys and semimetals, every crystal of over 24 atoms, and those with Pr, Nd or a noble gas.", "properties": {"work of separation": {"bar": "missed, with an error in a change of 1.18 J/m², against a bar of 0.45 and 1.44 for predicting no change", "least_change_taken_as_resolved": "1.45 J/m²"}, "contact potential": {"bar": "missed, with an error in a change of 0.41 eV, against a bar of 0.30 and 0.82 for predicting no change", "least_change_taken_as_resolved": "0.45 eV"}}}, "warnings": ["Nothing tests how far the two crystals would react in time, or whether this interface could be grown. Other faces, endings or oxygen contents can give very different values."], "substrate": {"formula": "CoPt", "space_group": "P4/mmm", "lattice_lengths_A": [2.672, 2.672, 3.711], "face": "(101)", "cells_in_the_ending": 1, "outer_planes_before_relaxing": "CoPt, CoPt at 2.2 Å", "on_the_relaxed_bare_face": "each element's outermost atom lies at a depth of 0.0 Å for Pt and 0.1 Å for Co", "bare_work_function_eV": 5.12}, "film": {"formula": "TiIr3", "space_group": "Pm-3m", "lattice_lengths_A": [3.841, 3.841, 3.841], "face": "(111)", "cells_in_the_ending": 1, "outer_planes_before_relaxing": "TiIr₃, TiIr₃ at 2.2 Å", "on_the_relaxed_bare_face": "each element's outermost atom lies at a depth of 0.0 Å for Ir and 0.0 Å for Ti", "note": "The lattice lengths are the unstrained crystal's, and the bare levels the strained film's.", "bare_work_function_eV": 5.22}, "fit": "1 cell of TiIr₃(111) on 2 of CoPt(101), with [10-1] along [1-1-1], in 24.4 Å² and 48 atoms; the film is strained by −1.6% and −2.8% in the plane and +1.0% along its normal", "values": {"work_of_separation_J_per_m2": 4.92, "shortest_distance_across_A": 2.58, "contact_potential_eV": 0.1}, "standard_errors": {}, "definitions": {"work_of_separation_J_per_m2": "The energy to part the interface into two relaxed slabs, with the film still strained.", "shortest_distance_across_A": "The shortest distance between an atom of the substrate and one of the film.", "contact_potential_eV": "The film's work function less the substrate's, on the bare faces that join."}, "search": ["the learned potential PET-MAD, with D3's dispersion, relaxed 32 placings, and has a work of separation of 5.71 J/m² for this one", "CoPt ends, before relaxing and in one cell of its face, in CoPt, CoPt at 2.2 Å", "TiIr₃ ends, before relaxing and in one cell of its face, in TiIr₃, TiIr₃ at 2.2 Å", "CoPt's (101) is (111) on the fcc-like axes that are often used for it", "the potential has no spin, and was given Ni in place of Co", "in the search, ferromagnetic CoPt kept its bulk's structure throughout"], "other_endings": [], "bonding": "shortest distance across 2.58 Å (Ir–Co, the film's atom first); contacts within 1.17 times their covalent radii and 0.7 Å of both atoms' shortest: Ir–Co 20.5 per nm² at 2.58–2.65 Å, Ir–Pt 16.4 per nm² at 2.70–2.73 Å, Ti–Pt 8.2 per nm² at 2.75 Å, Ti–Co 4.1 per nm² at 2.75 Å", "structure": {"cell_A": [[2.672, 4.573, 0.0], [-2.672, 4.573, 0.0], [0.0, 0.0, 38.4]], "symbols": "Co Pt Co Pt Co Pt Co Pt Co Pt Co Pt Co Pt Co Pt Co Pt Co Pt Co Pt Co Pt Ti Ir Ir Ir Ti Ir Ir Ir Ti Ir Ir Ir Ti Ir Ir Ir Ti Ir Ir Ir Ti Ir Ir Ir", "substrate_atoms": 24, "positions_from_the_learned_potential_A": [[-0.0, 1.34, 7.13], [1.34, 3.63, 7.13], [-0.0, 2.9, 9.3], [-1.34, 5.19, 9.3], [-0.0, 4.46, 11.46], [-1.34, 6.75, 11.46], [-0.0, 1.45, 13.63], [1.34, 3.74, 13.63], [-0.0, 3.01, 15.8], [-1.34, 5.3, 15.8], [0.0, 0.0, 17.97], [1.34, 2.29, 17.97], [-0.0, 5.91, 7.13], [-1.34, 3.63, 7.13], [-0.0, 7.47, 9.3], [1.34, 5.19, 9.3], [0.0, 9.04, 11.46], [1.34, 6.75, 11.46], [-0.0, 6.02, 13.63], [-1.34, 3.74, 13.63], [-0.0, 7.58, 15.8], [1.34, 5.3, 15.8], [0.0, 4.57, 17.97], [1.34, 6.86, 17.97], [-0.0, 7.66, 31.16], [-0.0, 3.09, 31.27], [-1.32, 5.36, 31.27], [1.33, 5.36, 31.27], [-0.0, 4.62, 29.12], [-0.0, 0.05, 29.07], [-1.33, 2.33, 29.06], [1.33, 2.33, 29.06], [-0.0, 1.58, 26.83], [-0.0, 6.15, 26.83], [1.33, 3.86, 26.83], [-1.34, 3.87, 26.83], [-0.0, 7.68, 24.62], [-0.0, 3.11, 24.6], [-1.34, 5.4, 24.59], [1.34, 5.4, 24.59], [-0.0, 4.63, 22.35], [-0.0, 0.06, 22.35], [-1.34, 2.35, 22.37], [1.34, 2.35, 22.37], [-0.0, 1.58, 20.2], [0.0, 6.16, 20.18], [1.34, 3.89, 20.11], [-1.34, 3.89, 20.11]], "relaxed_positions_A": [[0.0, 1.34, 7.13], [1.34, 3.63, 7.13], [0.0, 2.9, 9.3], [-1.34, 5.19, 9.3], [0.0, 4.46, 11.46], [-1.34, 6.75, 11.46], [-0.0, 1.45, 13.65], [1.34, 3.74, 13.62], [-0.0, 3.0, 15.77], [-1.33, 5.29, 15.8], [-0.0, 0.02, 17.96], [1.33, 2.33, 17.93], [0.0, 5.91, 7.13], [-1.34, 3.63, 7.13], [0.0, 7.47, 9.3], [1.34, 5.19, 9.3], [0.0, 9.04, 11.46], [1.34, 6.75, 11.46], [0.0, 6.02, 13.63], [-1.34, 3.74, 13.62], [-0.0, 7.57, 15.74], [1.33, 5.28, 15.81], [-0.0, 4.61, 18.04], [1.34, 6.9, 17.93], [0.0, 7.65, 31.19], [0.0, 3.08, 31.29], [-1.32, 5.35, 31.29], [1.33, 5.35, 31.29], [-0.0, 4.61, 29.14], [-0.0, 0.04, 29.09], [-1.33, 2.32, 29.09], [1.33, 2.32, 29.08], [-0.0, 1.57, 26.85], [-0.0, 6.14, 26.86], [1.33, 3.85, 26.86], [-1.34, 3.86, 26.86], [-0.0, 7.68, 24.64], [-0.0, 3.1, 24.61], [-1.34, 5.39, 24.61], [1.33, 5.39, 24.61], [-0.0, 4.64, 22.39], [-0.0, 0.07, 22.37], [-1.34, 2.35, 22.37], [1.33, 2.35, 22.37], [-0.0, 1.59, 20.22], [-0.0, 6.16, 20.19], [1.33, 3.9, 20.13], [-1.33, 3.9, 20.13]], "largest_force_eV_per_A": 0.071}, "run_times": ["structure search with the learned potential PET-MAD and D3 (48 atoms): 133 s on 16 vCPUs (AMD EPYC).", "r²SCAN+rVV10 relaxation of a slab in our DFT code, 3 runs (24 to 48 atoms): 57 to 1,054 s each on 16 vCPUs (AMD EPYC, Intel Xeon).", "r²SCAN+rVV10 single point of a slab in our DFT code, 3 runs (24 to 48 atoms): 70 to 3,609 s each on 16 vCPUs (AMD EPYC, Intel Xeon)."]}